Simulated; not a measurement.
{"formula": "AgTeO4", "space_group": "P-1", "property": "effective masses", "method": {"name": "r²SCAN without spin–orbit coupling or phonons, as the bare bands' conductivity masses, averaged over each edge's carriers at 300 K", "program": "The DFT code and BoltzTraP2 26.3.1"}, "notes": ["A carrier's mass is the harmonic mean over directions.", "The distance to the next band is the least at one k-point, among the states within 0.1 eV of the edge.", "The moments are held in their order, which a real crystal may have lost at 300 K. Another order, even of nearly the same energy, can halve or double a heavy mass.", "Coordinates of k are in the reciprocal axes of the conventional cell.", "The remaining notes are on the crystal's structure and ground state.", "r²SCAN can choose the wrong magnetic order, or give one to a crystal that really has none."], "caution": "Some of these results are doubtful; see the notes after them.", "values": {"electron_mass_mₑ": 3.6, "electron_masses_by_direction_mₑ": {"at 18° from c": 2.0, "at 29° from the normal to the bc plane": 4.2, "at 18° from [110]": 9.8}, "electron_density_of_states_mass_mₑ": 6.3, "effective_density_of_conduction_states_at_300_K_per_cm3": 3.9e+20, "conduction_bottom_at": "zone-boundary point k = (0, 0.5, −0.5)", "distance_to_the_next_conduction_band_of_its_spin_eV": 1.27, "hole_mass_mₑ": 2.1, "hole_masses_by_direction_mₑ": {"at 12° from [1−11]": 1.1, "at 15° from [111]": 2.6, "at 18° from [10−1]": 9.4}, "hole_density_of_states_mass_mₑ": 3.7, "effective_density_of_valence_states_at_300_K_per_cm3": 1.8e+20, "valence_top_at": "zone-boundary point k = (0.5, 0.5, −0.5)", "distance_to_the_next_valence_band_of_its_spin_eV": 0.44}, "structure": {"cell": {"a": 5.005, "b": 5.379, "c": 6.184, "alpha": 94.58, "beta": 107.43, "gamma": 90.34}, "sites": [["Ag", "2i", 0.2034, 0.7443, 0.4882], ["Te", "1a", 0, 0, 0], ["Te", "1e", 0.5, 0.5, 0], ["O", "2i", 0.0179, 0.045, 0.3102], ["O", "2i", 0.2154, 0.7048, 0.0906], ["O", "2i", 0.2832, 0.4485, 0.6929], ["O", "2i", 0.3468, 0.2023, 0.0831]], "relaxed_in": "r²SCAN", "starting_structure": "a calculated one from the Alexandria database"}, "ground_state": {"method": "r²SCAN", "program": "dft", "energy_above_hull_meV_per_atom": 72, "magnetic_order": "antiferromagnetic"}, "notes_on_the_results": {"notes": ["The gap of these bands, 0.44 eV, is well under HSE06's, 1.76, so their edges may be other states than the real ones, or have other shapes.", "The remaining notes are on the crystal's structure and ground state.", "The crystal's relaxation began in space group C2/c with 12 atoms in the primitive cell, and didn't keep that symmetry.", "The crystal lies 72 meV per atom above another structure of this formula, one built by analogy with a form of AgNpO₄, in space group P2_1/c.", "In r²SCAN, a gap as narrow as this crystal's is often half the real one, or less."], "on_the_method": {"known_error": "We have no test on magnets or on bands as narrow as its electrons', whose masses depend strongly on the functional, and whose real carriers often hop as small polarons."}}, "run_times": {"this_property": ["r²SCAN single point with band energies, 5 runs (12 atoms, 240 k-points, spin-polarised): from 31 s (bands at 170 k-points) to 73 s (bands at 320 k-points) on 16 vCPUs (Intel Xeon), summing to 4.3 min.", "BoltzTraP2, band interpolation and Boltzmann transport (12 atoms, 6 bands, 693 irreducible k-points): 11 s on 4 vCPUs (AMD EPYC).", "Together these used 70 vCPU-minutes."]}}